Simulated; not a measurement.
{"formula": "SrAu3Sn2", "space_group": "C2/m", "property": "electric field gradients and quadrupole couplings", "method": {"name": "r²SCAN", "program": "dft", "known_error": "These runs use's own PAW data, which differ from the ground state's."}, "notes": ["The gradients are for atoms at rest. Vzz is the tensor's principal value of largest size. A coupling is the size of eQVzz/h, for the isotope's tabulated quadrupole moment Q (Stone, IAEA, INDC(NDS)-0833, 2021). A site's number counts its element's sites in the structure's order.", "Spin–orbit coupling is left out, which can move the gradients at and beside Au and Sn. In our tests it moved some heavy elements' by next to nothing, and Bi's in Bi₂Se₃ by over half."], "caution": "Some of these results are doubtful; see the notes after them.", "values": {"sites": {"Sr": {"Vzz_1e21_V_per_m2": 2.71, "asymmetry": 0.52, "isotope": "87Sr", "quadrupole_coupling_size_MHz": 20.0, "highest_NQR_line_MHz": 3.25}, "Au1": {"Vzz_1e21_V_per_m2": 17.8, "asymmetry": 0.02, "Vzz_axis": "at 85° to its shortest bond (to Sn)", "isotope": "197Au", "quadrupole_coupling_size_MHz": 235, "highest_NQR_line_MHz": 118}, "Au2": {"Vzz_1e21_V_per_m2": -15.3, "asymmetry": 0.61, "Vzz_axis": "along its bonds to Au and Sn", "isotope": "197Au", "quadrupole_coupling_size_MHz": 202, "highest_NQR_line_MHz": 107}, "Au3": {"Vzz_1e21_V_per_m2": -6.39, "asymmetry": 0.81, "Vzz_axis": "at 14° to its shortest bond (to Au)", "isotope": "197Au", "quadrupole_coupling_size_MHz": 84.5, "highest_NQR_line_MHz": 46.6}, "Sn1": {"Vzz_1e21_V_per_m2": -13.1, "asymmetry": 0.58}, "Sn2": {"Vzz_1e21_V_per_m2": 12.0, "asymmetry": 0.93}}}, "structure": {"cell": {"a": 17.139, "b": 4.844, "c": 6.869, "beta": 103}, "sites": [["Sr", "4i", 0.1195, 0, 0.1648], ["Au", "4i", 0.0658, 0, 0.6747], ["Au", "4i", 0.3025, 0, 0.0715], ["Au", "4i", 0.3627, 0, 0.4932], ["Sn", "4i", 0.2297, 0, 0.6774], ["Sn", "4i", 0.4856, 0, 0.2239]], "relaxed_in": "r²SCAN", "starting_structure": "a calculated one from the Alexandria database"}, "ground_state": {"method": "r²SCAN", "program": "dft", "energy_above_hull_meV_per_atom": 36, "magnetic_order": "none"}, "notes_on_the_results": {"notes": ["By Löwdin's projections in the DFT code, Au1's d orbitals hold 9.68 electrons, and dxy + dx²−y² − (dxz + dyz)/2 − dz² is −0.06, with z along the axis of Vzz; Au2's d orbitals hold 9.71 electrons, and dxy + dx²−y² − (dxz + dyz)/2 − dz² is +0.05, with z along the axis of Vzz; Au3's d orbitals hold 9.65 electrons, and dxy + dx²−y² − (dxz + dyz)/2 − dz² is 0.00, with z along the axis of Vzz. These counts move charge from anions to cations, so they compare only between sites with like neighbours, and to about 0.03 electron. A positive imbalance makes Vzz more positive, but uneven p orbitals, which aren't counted, often outweigh it.", "The gradient at Au1, Au2 and Au3 is less sure than the known error says. Those of linear gold(I) were 11 to 38% too small, and those of square-planar gold(III) up to 1.9 mm/s off, most of all where the measured one is near zero.", "At Sr, Sn1 and Sn2, a coarser mesh of k-points may change the gradient by up to a quarter, or by 0.04 × 10²¹ V/m² where it is small.", "Where the asymmetry is near 1, Vzz's sign and axis say little.", "The remaining notes are on the crystal's structure and ground state.", "The crystal lies 36 meV per atom above another structure of this formula, one built by analogy with a form of BaAu₃Sn₂, in space group C2/m too but with its atoms arranged differently."]}, "run_times": {"this_property": ["r²SCAN single point with electric field gradients (12 atoms, 768 k-points): 65 s on 16 vCPUs (Intel Xeon).", "r²SCAN single point with electric field gradients on a coarser k-mesh as a check (12 atoms, 336 k-points): 57 s on 4 vCPUs (Intel Xeon).", "r²SCAN single point (12 atoms, 336 k-points): 25 s on 16 vCPUs (AMD EPYC).", "Together these used 28 vCPU-minutes."]}}